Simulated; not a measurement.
{"subject": "Diffusion of one Bi adatom on Si(111), with one H on each top Si atom", "series": ["Adatoms on Si(111), with one H on each top Si atom, in which the adatom changes"], "substrate": "The cell has H₁₈Si₅₄ and one adatom, in 11.53 × 11.53 Å at 120°, and is 25.5 Å high. The slab was cut from the bulk crystal, with 3 bilayers and an H-capped back. The lowest bilayer and its H are held. Its lattice constants are r²SCAN+rVV10's. The clean slab was relaxed in each semilocal method, also from one random shake, which found nothing lower by over 0.02 eV.", "method": {"r²SCAN+rVV10": "Plane-wave PAW in the DFT code, with a cutoff of 510 eV (the middle of a smooth one), 2 × 2 k-points centred on Γ, Gaussian smearing of 0.01 eV extrapolated to zero, and a dipole correction. Spin is collinear, with a free moment. Each site and saddle is converged to 0.03 eV/Å on DFT's own forces, and each saddle's DFT curvature along its path is negative or nearly zero, unless a doubt says otherwise. Forces had an SCF tolerance of 1e-6 eV an atom, which is looser than the default. Each energy had the default, and the program's search for lower electronic states.", "rev-vdW-DF2": "Converged in the same way in the same cell, with a cutoff of 510 eV. r²SCAN+rVV10's points didn't give its barriers, so it had a search of its own, from those paths.", "PBEsol": "Converged in the same way in the same cell, with a cutoff of 510 eV. r²SCAN+rVV10's points didn't give its barriers, so it had a search of its own, from those paths.", "HSE06+D3(BJ)": "Single points on r²SCAN+rVV10's structures, at 510 eV, with the search for lower electronic states. D3 has its published weights, under which its coefficients can jump along a path, so the barriers are HSE06's without it. Only each route's highest saddle was repeated.", "search": "The learned potential PET-MAD-S v1.6.0 and then PET-OMat-S v1.0.0, corrected to this case's 159 r²SCAN+rVV10 points, proposed the structures. From 8 unlike places it found 8 sites and traced 38 paths between sites. Exchange with the surface's atoms isn't covered. Every energy here is DFT's, but which sites a saddle joins, and the stability of each point in other directions, rest on that corrected potential. Two uncorrected potentials also relaxed starts on and between the surface's caps. DFT tried 1 proposal of theirs, which gave no site under the lowest until then. One more round let routes stop at minima beneath the surface that lie above the lowest site, and gave no clearly lower route on the corrected potential.", "left_out": "The energies have no zero-point or thermal part, and no spin–orbit coupling. The cell is neutral, and the surface has no defects but those named."}, "known_errors": ["Against 87 measured barriers on flat faces, mostly of metals, r²SCAN+rVV10's median error is 26% (0.08 eV), more often too high than too low, which misses our mark of 20%. Between cases that share an adatom or a substrate and differ by over 0.1 eV, it has the right order in 169 of 186 pairs, with a mean error of 47% of the mean difference. The measurements have errors too, and those of different laboratories sometimes differ severalfold. Only 9 of them aren't on metals (Ge(001), Si(001), TiO2(110), graphene), and there the median error is 31% (0.09 eV), or 26% in PBEsol.", "Against 26 measured adsorption energies of metal atoms, nearly all on metals, r²SCAN+rVV10's median error is 26% (0.53 eV; always guessing the measured median gives 15%), and it binds too strongly in 21. That misses our mark of 10%.", "A harder search from other starts, begun on another potential, was made for 19 random cases of this sort (4 slower ones, on the less symmetric faces above all, had not ended, and may do worse). It changed 1 of 18 barriers by over 0.03 eV (+0.12 eV), and 3 more had a value in only one of the searches. Rearranged structures are only met by chance, and it met one over 0.1 eV below the usual search's lowest in 4 of those cases. In one its lowest site was 0.1 eV (3%) lower.", "Thicker or wider slabs of this sort weren't tried with an adatom."], "meanings": "An adsorption energy is from the clean slab and the free atom, and is negative where the atom binds. A barrier for hopping is the highest saddle on the lowest route that was found from the adatom's lowest site to a copy of it, less that site's energy. A structure counts as rearranged, and not as a site, if an atom of the slab has left its place, or if the adatom lies over 2 Å below where it would touch the slab from above (by covalent radii). Hydrogen isn't counted in that height, and at a site the hydrogens may have turned, and one may have left its atom, by up to 4.2 Å.", "doubts": ["Some of these results are doubtful; see the notes after them."], "energies_eV": {"barrier for hopping, in the easiest direction": {"rev-vdW-DF2": 1.104, "PBEsol": 1.044}, "adsorption energy": {"r²SCAN+rVV10": -1.094, "rev-vdW-DF2": -1.311, "PBEsol": -1.34, "HSE06+D3(BJ)": -1.336}}, "not_found": ["r²SCAN+rVV10 has no barrier for hopping in the easiest direction, as it didn't converge on a saddle at the top of the path."], "agreement_between_methods": ["The barrier for hopping spans 0.060 eV among these 2 methods, or 6% of their mean size.", "The adsorption energy spans 0.246 eV among these 4 methods, or 19% of their mean size.", "They agree on the sign of each energy that more than one of them gives."], "rates_per_second": {"about": "At 25, 100, 250 and 400 °C, for crossing one copy of that saddle from the site that its barrier counts from, by transition-state theory with no tunnelling or recrossing. The prefactors haven't been checked against measurements, and an error of 0.1 eV in a barrier changes a rate 49-fold at 25 °C and 5.6-fold at 400 °C.", "hopping, in the easiest direction": {"prefactor": "6.2e12, 7.8e12, 1.1e13, 1.4e13 (assumed to be kT/h, so these rates may be tenfold off or more)", "rev-vdW-DF2": "1.4e-6, 9.6e-3, 2.5e2, 7.6e4", "PBEsol": "1.4e-5, 6.2e-2, 9.6e2, 2.1e5", "fastest_over_slowest": "10, 6.5, 3.8, 2.8"}}, "sites_and_saddles_in_r²SCAN+rVV10": {"lowest site": {"nearest_neighbours_A": "1 H at 1.80, 1 Si at 2.67", "height_over_the_clean_slab's_outermost_atom_A": 1.19, "most_displaced_atom_of_the_slab": "H, by 2.08 Å, with its neighbours 1 Bi at 1.80 Å", "adatom's_Bader_charge_e": 0.34, "adatom's_Hirshfeld_moment_muB": 0.86, "cell's_moment_muB": 1.0, "highest_filled_and_lowest_empty_level_at_the_sampled_k_points_from_the_vacuum_eV": {"r²SCAN+rVV10": [-4.75, -3.8], "HSE06+D3(BJ)": [-4.98, -3.64]}, "atoms_around_the_adatom_A": "Bi 0.00 0.00 0.00; H -1.54 -0.93 0.05; Si -0.10 -0.07 -2.66; H 1.82 3.24 -1.19; H 3.72 -0.06 -1.19; H -2.03 3.26 -1.18; H 1.82 -3.40 -1.18; Si 1.81 1.04 -3.46; Si -2.03 1.03 -3.43; Si -0.11 -2.28 -3.43; H -3.97 -0.06 -1.18; H -2.03 -3.42 -1.18"}, "other site 1": {"energy_over_the_lowest_site_eV": 0.014, "nearest_neighbours_A": "1 H at 1.80, 1 Si at 2.67", "height_over_the_clean_slab's_outermost_atom_A": 1.18, "most_displaced_atom_of_the_slab": "H, by 2.08 Å, with its neighbours 1 Bi at 1.80 Å", "adatom's_Bader_charge_e": 0.34, "adatom's_Hirshfeld_moment_muB": 0.86, "cell's_moment_muB": 1.0, "highest_filled_and_lowest_empty_level_at_the_sampled_k_points_from_the_vacuum_eV": {"r²SCAN+rVV10": [-4.76, -3.79]}, "atoms_around_the_adatom_A": "Bi 0.00 0.00 0.00; H 0.08 -1.79 0.12; Si 0.01 -0.18 -2.66; H -1.91 3.15 -1.18; H 1.94 3.15 -1.18; H -3.82 -0.17 -1.18; H 3.85 -0.17 -1.18; Si -1.90 0.93 -3.45; Si 1.93 0.93 -3.44; H -1.92 -3.52 -1.18; Si 0.02 -2.39 -3.43; H 1.95 -3.52 -1.18"}, "other site 2": {"energy_over_the_lowest_site_eV": 0.917, "nearest_neighbours_A": "1 H at 3.10, 1 H at 3.17, 1 H at 3.18", "height_over_the_clean_slab's_outermost_atom_A": 2.21, "most_displaced_atom_of_the_slab": "H, by 0.04 Å", "adatom's_Bader_charge_e": 0.05, "adatom's_Hirshfeld_moment_muB": 2.74, "cell's_moment_muB": 3.0, "highest_filled_and_lowest_empty_level_at_the_sampled_k_points_from_the_vacuum_eV": {"r²SCAN+rVV10": [-4.94, -3.66]}, "atoms_around_the_adatom_A": "Bi 0.00 0.00 0.00; H 0.01 -2.18 -2.21; H -1.94 1.20 -2.21; H 1.95 1.20 -2.21; Si 0.01 -2.15 -3.71; Si -1.92 1.19 -3.71; Si 1.94 1.19 -3.70"}, "other site 3": {"energy_over_the_lowest_site_eV": 0.92, "nearest_neighbours_A": "3 H at 3.22", "height_over_the_clean_slab's_outermost_atom_A": 2.31, "most_displaced_atom_of_the_slab": "H, by 0.03 Å", "adatom's_Bader_charge_e": 0.04, "adatom's_Hirshfeld_moment_muB": 2.77, "cell's_moment_muB": 3.0, "highest_filled_and_lowest_empty_level_at_the_sampled_k_points_from_the_vacuum_eV": {"r²SCAN+rVV10": [-4.95, -3.66]}, "atoms_around_the_adatom_A": "Bi 0.00 0.00 0.00; H 0.00 2.24 -2.31; H 1.95 -1.13 -2.31; H -1.95 -1.13 -2.31; Si 0.00 2.22 -3.81; Si 1.93 -1.12 -3.81; Si -1.93 -1.12 -3.81"}}, "in_the_other_searches": {"rev-vdW-DF2": {"lowest site": {"nearest_neighbours_A": "1 H at 1.82, 1 Si at 2.68", "size_of_the_adatom's_moment_muB": 0.83}, "saddle of the easiest hop": {"nearest_neighbours_A": "1 H at 3.06, 1 H at 3.07, 1 H at 3.46", "size_of_the_adatom's_moment_muB": 2.72}}, "PBEsol": {"lowest site": {"nearest_neighbours_A": "1 H at 1.81, 1 Si at 2.65", "size_of_the_adatom's_moment_muB": 0.82}, "saddle of the easiest hop": {"nearest_neighbours_A": "1 H at 2.28, 1 H at 2.29, 1 Si at 2.87, 1 Si at 2.88, 1 Si at 3.01", "size_of_the_adatom's_moment_muB": 0.5}}}, "clean_surface": {"band_edges_on_a_Γ_centred_3x3_mesh_from_the_vacuum_eV": {"r²SCAN+rVV10": [-4.92, -3.63], "HSE06+D3(BJ)": [-5.15, -3.44]}, "the_same_at_the_k_points_of_the_adatom's_runs,_which_can_miss_the_edges": {"r²SCAN+rVV10": [-4.92, -3.63], "HSE06+D3(BJ)": [-5.15, -3.44]}}, "free_atom": {"moment_muB": {"r²SCAN+rVV10": 3.0, "rev-vdW-DF2": 3.0, "PBEsol": 3.0, "HSE06+D3(BJ)": 3.0}}, "notes_on_the_results": {"doubts": ["The search in rev-vdW-DF2 ended with a site or path that DFT hadn't converged and that might change a barrier.", "At the lowest site one Si–H bond has gone from 1.50 to 3.20 Å, with that H 1.80 Å from the adatom. So the adsorption energy includes a partial or whole reaction with the surface, and a hop may break and remake such bonds. Routes on which the atom carries that H away weren't counted, and may be far easier.", "In rev-vdW-DF2 the spin differs between a site and its saddle. The barrier assumes that it changes freely, and a crossing of the two states elsewhere on the path could lie higher."]}, "run_times": ["r²SCAN+rVV10 relaxation of a clean slab (72 atoms): 49 s on 16 vCPUs (AMD EPYC).", "search for sites and paths on the learned potential PET-MAD-S v1.6.0 (73 atoms): 161 s on 8 vCPUs (AMD EPYC).", "r²SCAN+rVV10 single points that steer the search in the DFT code, 24 runs (73 atoms): 80 to 319 s each on 16 vCPUs (AMD EPYC, AMD EPYC 9755, Intel Xeon, Intel Xeon 6975P-C, Intel Xeon Platinum 8488C).", "search for sites and paths on the learned potential PET-OMat-S v1.0.0, corrected to the DFT points so far, 14 runs (73 atoms): 361 to 1,381 s each on 8 vCPUs (AMD EPYC, Intel Xeon).", "search for sites and paths on the learned potential PET-OMat-S v1.0.0, corrected to the DFT points so far, 17 runs (73 atoms): 203 to 1,792 s each on 16 vCPUs (AMD EPYC, Intel Xeon).", "r²SCAN+rVV10 points that settle a minimum, and its search for lower states, in the DFT code, 5 runs (73 atoms): 187 to 399 s each on 16 vCPUs (AMD EPYC, Intel Xeon).", "r²SCAN+rVV10 points that settle a saddle, and its search for lower states, in the DFT code, 16 runs (73 atoms): 129 to 6,076 s each on 16 vCPUs (AMD EPYC, Intel Xeon).", "search for sites between the caps, on the learned potential PET-MAD-S v1.6.0 (73 atoms): 80 s on 16 vCPUs (AMD EPYC).", "search for sites between the caps, on the learned potential PET-OMat-S v1.0.0 (73 atoms): 78 s on 16 vCPUs (AMD EPYC).", "r²SCAN+rVV10 single point of a clean slab, with the search for lower states, in the DFT code (72 atoms): 60 s on 16 vCPUs (AMD EPYC).", "r²SCAN+rVV10 states of a free atom in the DFT code (1 atoms): 66 s on 8 vCPUs (AMD EPYC).", "r²SCAN+rVV10 single point of a clean slab, for its band edges, in the DFT code (72 atoms): 6 s on one H200.", "rev-vdW-DF2 relaxation of a clean slab, 2 runs (72 atoms): 23 to 64 s each on 16 vCPUs (AMD EPYC).", "rev-vdW-DF2 single point of a clean slab, with the search for lower states, in the DFT code (72 atoms): 39 s on 16 vCPUs (AMD EPYC).", "rev-vdW-DF2 states of a free atom in the DFT code (1 atoms): 38 s on 8 vCPUs (AMD EPYC).", "rev-vdW-DF2 points that settle a minimum, and its search for lower states, in the DFT code, 3 runs (73 atoms): 124 to 230 s each on 16 vCPUs (AMD EPYC 9755, Intel Xeon 6975P-C).", "rev-vdW-DF2 single points that steer the search in the DFT code, 17 runs (73 atoms): 50 to 139 s each on 16 vCPUs (AMD EPYC 9755, Intel Xeon 6975P-C).", "rev-vdW-DF2 points that settle a saddle, and its search for lower states, in the DFT code, 11 runs (73 atoms): 124 to 2,562 s each on 16 vCPUs (AMD EPYC 9755, Intel Xeon 6975P-C, Intel Xeon Platinum 8488C).", "rev-vdW-DF2 points that settle a saddle, and its search for lower states, in the DFT code (73 atoms): 75 s on one H100.", "PBEsol relaxation of a clean slab, 2 runs (72 atoms): 12 to 44 s each on 16 vCPUs (AMD EPYC).", "PBEsol single point of a clean slab, with the search for lower states, in the DFT code (72 atoms): 54 s on 16 vCPUs (AMD EPYC).", "PBEsol states of a free atom in the DFT code (1 atoms): 16 s on 8 vCPUs (AMD EPYC).", "PBEsol points that settle a minimum, and its search for lower states, in the DFT code, 2 runs (73 atoms): 88 to 104 s each on 16 vCPUs (AMD EPYC 9755, Intel Xeon 6975P-C).", "PBEsol single points that steer the search in the DFT code, 21 runs (73 atoms): 38 to 127 s each on 16 vCPUs (AMD EPYC 9755, Intel Xeon 6975P-C, Intel Xeon Platinum 8259CL, Intel Xeon Platinum 8488C).", "PBEsol points that settle a saddle, and its search for lower states, in the DFT code (73 atoms): 182 s on 16 vCPUs (AMD EPYC 9755).", "HSE06+D3(BJ) single point of a clean slab, with the search for lower states, in the DFT code (72 atoms): 23 s on one H100.", "HSE06+D3(BJ) states of a free atom in the DFT code (1 atoms): 33 s on 8 vCPUs (AMD EPYC).", "HSE06+D3(BJ) single point of a clean slab, for its band edges, in the DFT code (72 atoms): 10 s on one H100.", "HSE06+D3(BJ) single points, with the search for lower states, in the DFT code (73 atoms): 383 s on 32 vCPUs (Intel Xeon)."]}